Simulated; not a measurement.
{"formula": "Pt5InAs", "space_group": "P4/mmm", "property": "plasma frequency and Fermi velocity", "method": {"name": "r²SCAN", "program": "The DFT code and BoltzTraP2 26.3.1", "known_error": "In our tests on 28 metals, its plasma frequencies missed the measured ones by 13% in the median and were mostly too high, most of all in the magnets Fe and FeSn, at 1.7 and 2.6 times the measured."}, "notes": ["BoltzTraP2 interpolated the bands from 175 irreducible k-points. The sums over the Fermi surface are at 300 K, without spin–orbit coupling. The plasma frequency is Drude's, unscreened. All electrons are taken to have one mean free path λ, which isn't calculated. Correlations that make electrons heavier are left out."], "values": {"plasma_frequency_eV": 3.0, "rms_fermi_velocity_1e5_m_per_s": 6.63, "resistivity_times_mean_free_path_1e-16_ohm_m2": 41.2, "lowest_plasma_frequency_eV": 2.81, "highest_plasma_frequency_eV": 3.36, "resistivity_times_mean_free_path_along_best_axis_1e-16_ohm_m2": 31.8, "resistivity_times_mean_free_path_along_worst_axis_1e-16_ohm_m2": 48.3}, "structure": {"cell": {"a": 4.021, "c": 7.105}, "sites": [["Pt", "1a", 0, 0, 0], ["Pt", "4i", 0, 0.5, 0.2857], ["In", "1c", 0.5, 0.5, 0], ["As", "1b", 0, 0, 0.5]], "relaxed_in": "r²SCAN", "starting_structure": "a calculated one from the Materials Project"}, "ground_state": {"method": "r²SCAN", "program": "dft", "energy_above_hull_meV_per_atom": 0, "magnetic_order": "none"}, "notes_on_the_results": {"notes": ["The plasma frequency is 2.81 eV in the ab plane and 3.36 along c, with a root mean square of 3.00.", "The resistivity times λ is 48.3 × 10⁻¹⁶ Ω m² in the ab plane and 31.8 along c, with a harmonic mean of 41.2."]}, "run_times": {"this_property": ["r²SCAN single point with band energies, 2 runs (7 atoms, 384 k-points): 8 s (bands at 75 k-points) and 18 s (bands at 175 k-points) on 4 vCPUs (AMD EPYC).", "r²SCAN single point with band energies (7 atoms, 384 k-points, bands at 320 k-points): 6 s on 16 vCPUs (AMD EPYC).", "BoltzTraP2, band interpolation and Boltzmann transport, 2 runs (7 atoms, 5 bands): 7 s (75 irreducible k-points) and 7 s (175 irreducible k-points) on 4 vCPUs (AMD EPYC).", "Together these used 4.3 vCPU-minutes."]}}